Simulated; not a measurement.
{"material": "Cmc2₁ WP₂(010) on R-3c Ni₃C(01-12)", "family": "joints between two conductors", "design": {"substrate": "Ni3C", "film": "WP2", "fit": 1}, "method": "One abrupt interface between two stoichiometric slabs in vacuum, at 0 K, with the film strained to the substrate. Indices are on the axes of each space group's standard setting. Each crystal was relaxed beforehand in r²SCAN+rVV10 in VASP. The learned potential PET-MAD ranked its faces and endings, and with D3 chose the arrangement, and but for magnetic metals and some other magnets set the film's thinning and inner displacements and each slab's far face, which DFT holds as they are. r²SCAN+rVV10 in our DFT code (PAW, 480 eV, dipole correction) relaxed up to 6 Å on each side of the interface, and the same atoms of each slab alone, for up to three pairs of endings. The values are those of the pair with the highest work of separation less the cost of its two cuts, which is the potential's less what the bare slabs gain in DFT.", "check_against_measurements": {"summary": "The works were compared with published values for 30 pairs. The 6 pairs of solid elements, whose values rest on estimated surface energies, were 0.27 J/m² off (root mean square), but the 24 of a metal on a carbide, nitride or boride, mostly measured as liquid drops and then raised by 28% (the median by which the solid metals' calculated surface energies exceed their liquids' measured surface tensions), were 1.3 J/m² too high on average, and their differences hardly beat predicting none (1.15 against 1.26 J/m²). The work functions of 41 faces, nearly all of elements, were 0.31 eV off, and 0.11 eV too low on average. Works between other compounds, and the distance, are unchecked. About a fifth of the library was added after this comparison: most of its magnets, ordered alloys and semimetals, every crystal of over 24 atoms, and those with Pr, Nd or a noble gas.", "properties": {"work of separation": {"bar": "missed, with an error in a change of 1.18 J/m², against a bar of 0.45 and 1.44 for predicting no change", "least_change_taken_as_resolved": "1.45 J/m²"}, "contact potential": {"bar": "missed, with an error in a change of 0.41 eV, against a bar of 0.30 and 0.82 for predicting no change", "least_change_taken_as_resolved": "0.45 eV"}}}, "warnings": ["Nothing tests how far the two crystals would react in time, or whether this interface could be grown. Other faces, endings or oxygen contents can give very different values."], "substrate": {"formula": "Ni3C", "space_group": "R-3c", "lattice_lengths_A": [4.548, 4.548, 12.779], "face": "(01-12)", "cells_in_the_ending": 1, "outer_planes_before_relaxing": "Ni₂, Ni₂ at 1.1 Å, C₂ at 1.7 Å, Ni₂ at 2.3 Å", "on_the_relaxed_bare_face": "each element's outermost atom lies at a depth of 0.0 Å for Ni and 1.5 Å for C", "bare_work_function_eV": 4.59}, "film": {"formula": "WP2", "space_group": "Cmc2_1", "lattice_lengths_A": [3.172, 11.144, 4.972], "face": "(010)", "cells_in_the_ending": 1, "outer_planes_before_relaxing": "P, WP at 1.3 Å", "on_the_relaxed_bare_face": "each element's outermost atom lies at a depth of 0.0 Å for P and 1.4 Å for W", "note": "The lattice lengths are the unstrained crystal's, and the bare levels the strained film's.", "bare_work_function_eV": 5.06}, "fit": "3 cells of WP₂(010) on 2 of Ni₃C(01-12), with [001] along [01-1-1], in 45.5 Å² and 118 atoms; the film is strained by +0.6% and −4.4% in the plane and +1.1% along its normal", "values": {"work_of_separation_J_per_m2": 3.27, "shortest_distance_across_A": 2.11, "contact_potential_eV": 0.46}, "standard_errors": {}, "definitions": {"work_of_separation_J_per_m2": "The energy to part the interface into two relaxed slabs, with the film still strained.", "shortest_distance_across_A": "The shortest distance between an atom of the substrate and one of the film.", "contact_potential_eV": "The film's work function less the substrate's, on the bare faces that join."}, "search": ["the learned potential PET-MAD, with D3's dispersion, relaxed 32 placings of 2 pairs of endings, and has a work of separation of 3.35 J/m² for this one", "Ni₃C ends, before relaxing and in one cell of its face, in Ni₂, Ni₂ at 1.1 Å, C₂ at 1.7 Å, Ni₂ at 2.3 Å", "WP₂ ends, before relaxing and in one cell of its face, in P, WP at 1.3 Å"], "other_endings": ["in the same DFT with Ni₃C ending in Ni₂, C₂ at 0.6 Å, Ni₂ at 1.2 Å, Ni₂ at 2.3 Å, which ranks 1.48 J/m² behind: contact potential +0.15 eV and work of separation 1.78 J/m², with a bare work function of 4.90 eV for Ni₃C and P–Ni nearest across (its joined cell's furthest atom, of Ni, moved 0.59 Å)"], "bonding": "shortest distance across 2.11 Å (P–Ni, the film's atom first); contacts within 1.17 times their covalent radii and 0.7 Å of both atoms' shortest: P–Ni 24.2 per nm² at 2.11–2.40 Å, W–Ni 4.4 per nm² at 2.53–2.83 Å", "structure": {"cell_A": [[0.0, 5.004, 0.0], [-9.096, 0.0, 0.0], [0.0, 0.0, 43.2]], "symbols": "Ni Ni C C Ni Ni Ni Ni Ni Ni C C Ni Ni Ni Ni Ni Ni C C Ni Ni Ni Ni Ni Ni C C Ni Ni Ni Ni Ni Ni C C Ni Ni Ni Ni Ni Ni C C Ni Ni Ni Ni Ni Ni C C Ni Ni Ni Ni Ni Ni C C Ni Ni Ni Ni P W P P W P P W P P W P P W P P W P P W P P W P P W P P W P P W P P W P P W P P W P P W P P W P P W P P W P", "substrate_atoms": 64, "positions_from_the_learned_potential_A": [[-0.72, 0.15, 7.09], [-1.55, 2.64, 7.09], [-2.31, 4.29, 7.39], [-4.51, 1.79, 7.39], [-3.8, 3.38, 7.96], [-3.02, 0.88, 7.96], [-0.76, 1.56, 9.14], [-1.51, 4.06, 9.14], [-3.01, 2.21, 10.21], [-3.81, 4.71, 10.21], [-4.54, 1.32, 10.8], [-2.28, 3.82, 10.8], [-1.53, 0.43, 11.38], [-0.75, 2.93, 11.38], [-3.07, 3.59, 12.46], [-3.76, 1.09, 12.46], [-0.74, 4.26, 13.56], [-1.53, 1.76, 13.56], [-2.26, 3.37, 14.16], [-4.54, 0.87, 14.12], [-3.81, 2.48, 14.7], [-3.01, 4.98, 14.72], [-0.79, 0.67, 15.82], [-1.49, 3.14, 15.87], [-3.04, 1.38, 16.86], [-3.78, 3.79, 16.89], [-4.57, 0.39, 17.33], [-2.25, 2.92, 17.59], [-1.64, 4.66, 17.98], [-0.65, 1.98, 18.25], [-2.59, 2.98, 19.49], [-3.94, 0.18, 19.06], [-5.27, 0.15, 7.09], [-6.1, 2.64, 7.09], [-6.85, 4.29, 7.39], [-9.06, 1.79, 7.39], [-8.34, 3.38, 7.96], [-7.57, 0.88, 7.96], [-5.3, 1.56, 9.14], [-6.06, 4.06, 9.14], [-7.56, 2.21, 10.21], [-8.36, 4.71, 10.21], [-9.09, 1.32, 10.8], [-6.83, 3.82, 10.8], [-6.08, 0.43, 11.38], [-5.29, 2.93, 11.38], [-7.61, 3.59, 12.46], [-8.3, 1.09, 12.46], [-5.29, 4.26, 13.56], [-6.08, 1.76, 13.56], [-6.82, 3.37, 14.14], [-0.01, 0.87, 14.13], [-8.36, 2.48, 14.69], [-7.57, 4.98, 14.69], [-5.4, 0.64, 15.75], [-6.02, 3.14, 15.82], [-7.6, 1.35, 16.88], [-8.33, 3.8, 16.82], [-9.06, 0.37, 17.45], [-6.83, 2.94, 17.51], [-6.16, 4.6, 18.03], [-5.25, 2.02, 18.0], [-7.16, 2.7, 19.35], [-8.59, 4.58, 19.1], [-2.41, 3.65, 36.11], [-0.89, 2.31, 34.67], [-2.41, 0.36, 34.71], [-2.41, 2.88, 32.9], [-3.92, 4.8, 32.73], [-2.41, 1.28, 31.48], [-3.93, 3.82, 30.4], [-2.41, 2.3, 29.19], [-3.93, 0.38, 28.93], [-3.93, 2.88, 27.34], [-2.41, 4.8, 27.08], [-3.93, 1.32, 25.87], [-2.42, 3.78, 24.8], [-0.91, 2.3, 23.56], [-2.43, 0.37, 23.38], [-2.43, 2.87, 21.68], [-3.9, 4.76, 21.58], [-2.13, 0.85, 19.89], [-5.44, 3.65, 36.11], [-3.92, 2.31, 34.67], [-5.44, 0.36, 34.71], [-5.44, 2.88, 32.9], [-6.96, 4.8, 32.73], [-5.44, 1.28, 31.48], [-6.96, 3.82, 30.4], [-5.44, 2.3, 29.19], [-6.96, 0.38, 28.93], [-6.96, 2.88, 27.34], [-5.44, 4.8, 27.08], [-6.96, 1.32, 25.87], [-5.44, 3.81, 24.78], [-3.93, 2.31, 23.54], [-5.46, 0.38, 23.31], [-5.42, 2.9, 21.6], [-6.98, 4.8, 21.48], [-5.52, 1.23, 20.13], [-8.47, 3.65, 36.11], [-6.96, 2.31, 34.67], [-8.47, 0.36, 34.71], [-8.47, 2.88, 32.9], [-0.89, 4.8, 32.73], [-8.47, 1.28, 31.48], [-0.9, 3.82, 30.4], [-8.48, 2.3, 29.19], [-0.9, 0.38, 28.93], [-0.9, 2.88, 27.34], [-8.48, 4.8, 27.08], [-0.9, 1.32, 25.87], [-8.47, 3.8, 24.79], [-6.94, 2.32, 23.53], [-8.43, 0.39, 23.35], [-8.49, 2.95, 21.7], [-0.88, 4.8, 21.61], [-8.57, 1.32, 20.31]], "relaxed_positions_A": [[-0.72, 0.15, 7.09], [-1.55, 2.64, 7.09], [-2.31, 4.29, 7.39], [-4.51, 1.79, 7.39], [-3.8, 3.38, 7.96], [-3.02, 0.88, 7.96], [-0.76, 1.56, 9.14], [-1.51, 4.06, 9.14], [-3.01, 2.21, 10.21], [-3.81, 4.71, 10.21], [-4.54, 1.32, 10.8], [-2.28, 3.82, 10.8], [-1.53, 0.43, 11.38], [-0.75, 2.93, 11.38], [-3.07, 3.59, 12.46], [-3.76, 1.09, 12.46], [-0.74, 4.26, 13.56], [-1.53, 1.76, 13.56], [-2.26, 3.37, 14.16], [-4.54, 0.87, 14.12], [-3.81, 2.49, 14.71], [-3.0, 4.98, 14.71], [-0.8, 0.66, 15.82], [-1.49, 3.12, 15.87], [-3.06, 1.37, 16.86], [-3.78, 3.79, 16.91], [-4.58, 0.38, 17.34], [-2.25, 2.89, 17.59], [-1.62, 4.61, 18.0], [-0.69, 1.94, 18.29], [-2.68, 2.91, 19.5], [-3.95, 0.2, 19.07], [-5.27, 0.15, 7.09], [-6.1, 2.64, 7.09], [-6.85, 4.29, 7.39], [-9.06, 1.79, 7.39], [-8.34, 3.38, 7.96], [-7.57, 0.88, 7.96], [-5.3, 1.56, 9.14], [-6.06, 4.06, 9.14], [-7.56, 2.21, 10.21], [-8.36, 4.71, 10.21], [-9.09, 1.32, 10.8], [-6.83, 3.82, 10.8], [-6.08, 0.43, 11.38], [-5.29, 2.93, 11.38], [-7.61, 3.59, 12.46], [-8.3, 1.09, 12.46], [-5.29, 4.26, 13.56], [-6.08, 1.76, 13.56], [-6.82, 3.37, 14.14], [-0.01, 0.86, 14.14], [-8.37, 2.48, 14.69], [-7.57, 4.97, 14.7], [-5.4, 0.65, 15.75], [-6.03, 3.14, 15.82], [-7.63, 1.35, 16.89], [-8.34, 3.78, 16.82], [-9.07, 0.35, 17.45], [-6.82, 2.94, 17.52], [-6.15, 4.59, 18.03], [-5.25, 2.02, 18.01], [-7.2, 2.67, 19.32], [-8.52, 4.65, 19.1], [-2.41, 3.72, 36.14], [-0.89, 2.38, 34.7], [-2.41, 0.43, 34.74], [-2.41, 2.95, 32.93], [-3.93, 4.87, 32.76], [-2.41, 1.35, 31.51], [-3.93, 3.89, 30.43], [-2.42, 2.37, 29.22], [-3.93, 0.44, 28.96], [-3.93, 2.95, 27.37], [-2.42, 4.87, 27.11], [-3.93, 1.39, 25.9], [-2.42, 3.84, 24.83], [-0.91, 2.35, 23.59], [-2.43, 0.42, 23.4], [-2.48, 2.92, 21.69], [-3.89, 4.84, 21.58], [-2.08, 0.81, 19.84], [-5.44, 3.72, 36.14], [-3.93, 2.38, 34.7], [-5.44, 0.43, 34.74], [-5.44, 2.95, 32.93], [-6.96, 4.87, 32.76], [-5.44, 1.35, 31.51], [-6.96, 3.89, 30.43], [-5.45, 2.37, 29.22], [-6.96, 0.44, 28.96], [-6.96, 2.95, 27.37], [-5.45, 4.87, 27.11], [-6.96, 1.39, 25.9], [-5.45, 3.88, 24.8], [-3.94, 2.36, 23.59], [-5.47, 0.43, 23.31], [-5.4, 2.96, 21.67], [-7.0, 4.87, 21.48], [-5.5, 1.33, 20.17], [-8.47, 3.72, 36.14], [-6.96, 2.38, 34.7], [-8.47, 0.43, 34.74], [-8.48, 2.95, 32.93], [-0.89, 4.87, 32.76], [-8.48, 1.35, 31.51], [-0.9, 3.89, 30.43], [-8.48, 2.37, 29.22], [-0.9, 0.44, 28.96], [-0.9, 2.95, 27.37], [-8.48, 4.87, 27.11], [-0.9, 1.39, 25.9], [-8.48, 3.87, 24.81], [-6.95, 2.38, 23.56], [-8.44, 0.46, 23.37], [-8.47, 2.99, 21.73], [-0.89, 4.84, 21.63], [-8.65, 1.38, 20.33]], "largest_force_eV_per_A": 0.059}, "run_times": ["structure search with the learned potential PET-MAD and D3 (118 atoms): 202 s on 16 vCPUs (AMD EPYC).", "r²SCAN+rVV10 relaxation of a slab in our DFT code, 5 runs (54 to 118 atoms): 85 to 344 s each on 16 vCPUs (Intel Xeon).", "r²SCAN+rVV10 single point of a slab in our DFT code, 5 runs (54 to 118 atoms): 32 to 385 s each on 16 vCPUs (Intel Xeon)."]}